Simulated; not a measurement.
{"formula": "IrAgZn6", "space_group": "Pmm2", "property": "Bader charges", "method": {"name": "r²SCAN, with Bader's analysis of the density", "program": "our DFT code", "known_error": "In our tests on over 100 crystals, our DFT code's and VASP's mean charges of an element differed by 0.01 e in the median, and by about 0.3 e at most, in perchlorates, where our DFT code's match a calculation with all the electrons."}, "notes": ["Sites are numbered by element in the order of the structure's list, and are given only where an element's atoms differ by 0.05 e or more.", "A Bader charge is not an oxidation state: in a salt it's usually smaller, and in an alloy it also counts how the atoms share the space.", "Our own script averages the atoms' charges, and gives any maximum of the density on a bond between two like atoms of a non-metal or metalloid to those atoms.", "Electrons between the atoms, as in an electride, count as an atom's unless the density has a maximum there.", "The values leave out spin–orbit coupling."], "structure": {"cell": {"a": 4.342, "b": 5.371, "c": 4.857}, "sites": [["Ir", "1a", 0, 0, 0], ["Ag", "1d", 0.5, 0.5, 0.3271], ["Zn", "1b", 0, 0.5, -0.0027], ["Zn", "1c", 0.5, 0, 0.3046], ["Zn", "2g", 0, 0.2367, 0.5042], ["Zn", "2h", 0.5, 0.2462, 0.8251]], "relaxed_in": "r²SCAN", "starting_structure": "a calculated one from the Open Quantum Materials Database"}, "values": {"mean_charges_e": {"Ir": -1.13, "Ag": -0.39, "Zn": 0.25}, "charges_of_unlike_sites_e": {"Zn1": 0.29, "Zn2": 0.28, "Zn3": 0.24, "Zn4": 0.24}, "mean_basin_volumes_Å3": {"Ir": 20.4, "Ag": 17.5, "Zn": 12.6}}, "ground_state": {"method": "r²SCAN", "program": "our DFT code", "energy_above_hull_meV_per_atom": 49, "magnetic_order": "none"}, "run_times": {"this_property": ["Our DFT code, r²SCAN single point with Bader charges (8 atoms, 784 k-points): 49 s on 4 vCPUs (AMD EPYC)."]}}